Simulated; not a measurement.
{"formula": "PbSnTe2", "space_group": "R-3m", "property": "shifts of the vibrations at Γ with pressure", "method": {"name": "harmonic modes at Γ, from force constants by displacements in r²SCAN+rVV10, in cells with 2% less and more volume, with the shape and atoms relaxed", "program": "The DFT code, with our own scripts for the modes and their slopes", "known_error": "In our tests on 14 insulators without moments, half of 62 measured slopes, all under 10 cm⁻¹ per GPa, were met within 0.4, and nine in ten within 1.1."}, "notes": ["A Grüneisen parameter is −d ln ν/d ln V, and a slope is that times the frequency over the bulk modulus, both at zero pressure and 0 K.", "Under 50 cm⁻¹ neither a Grüneisen parameter nor a slope counts as a value, since a small error in the forces can change them much.", "In our tests, two codes' Grüneisen parameters differed by up to 0.15 for lines above 170 cm⁻¹, and mostly by up to 0.4 for those from 90 to 150, and none under 90 was compared. For a line near 90 cm⁻¹ that pressure softens fast, they were −5.9 and −4.4.", "Polar modes are taken at their transverse frequencies.", "The vibrations are calculated without spin–orbit coupling, which can shift them with such heavy atoms.", "The remaining notes are on the crystal's structure and ground state.", "Without spin–orbit coupling, the gap in r²SCAN+rVV10 of a compound of Pb, Bi or Po can be far wider than the real one, as it is in PbTe and Bi₂Te₃.", "With spin–orbit coupling a gap in r²SCAN+rVV10 is usually too narrow, so it needn't be nearer the real one than the gap without."], "caution": "Some of these results are doubtful; see the notes after them.", "structure": {"cell": {"a": 4.534, "c": 22.218}, "sites": [["Pb", "3a", 0, 0, 0], ["Sn", "3b", 0, 0, 0.5], ["Te", "6c", 0, 0, 0.2473]], "relaxed_in": "r²SCAN+rVV10", "starting_structure": "a calculated one from the Materials Project"}, "values": {"highest_mode_slope_cm-1_per_GPa": 3.3, "highest_mode_gruneisen_parameter": 1.4, "least_gruneisen_parameter_of_modes_from_50_cm-1": 1.4, "modes": [{"frequency_cm-1": 16, "symmetry": "Eu", "allowed_in": "infrared", "gruneisen_parameter": null, "slope_cm-1_per_GPa": null, "kinetic_energy_and_motion": "Te 56%, Sn 22%, Pb 22%"}, {"frequency_cm-1": 20, "symmetry": "A2u", "allowed_in": "infrared", "gruneisen_parameter": null, "slope_cm-1_per_GPa": null, "kinetic_energy_and_motion": "Te 56%, Pb 34%"}, {"frequency_cm-1": 64, "symmetry": "Eu", "allowed_in": "infrared", "gruneisen_parameter": 2.6, "slope_cm-1_per_GPa": 3.6, "kinetic_energy_and_motion": "Sn 57%, Pb 42%"}, {"frequency_cm-1": 100, "symmetry": "Eg", "allowed_in": "Raman", "gruneisen_parameter": 1.7, "slope_cm-1_per_GPa": 3.8, "kinetic_energy_and_motion": "Te 100%"}, {"frequency_cm-1": 109, "symmetry": "A1g", "allowed_in": "Raman", "gruneisen_parameter": 1.4, "slope_cm-1_per_GPa": 3.3, "kinetic_energy_and_motion": "Te 100%"}, {"frequency_cm-1": 111, "symmetry": "A2u", "allowed_in": "infrared", "gruneisen_parameter": 1.4, "slope_cm-1_per_GPa": 3.3, "kinetic_energy_and_motion": "Sn 69%, Pb 31%"}], "bulk_modulus_GPa": 46, "percent_change_of_axes_for_1_percent_of_volume": {"a": 0.34, "c": 0.32}}, "ground_state": {"method": "r²SCAN+rVV10", "program": "dft", "energy_above_hull_meV_per_atom": 5, "magnetic_order": "none"}, "notes_on_the_results": {"notes": ["The lines at 16 and 20 cm⁻¹ would turn imaginary within the range of volume, so their slopes hold only close to the relaxed crystal.", "The lowest frequency is too near zero to tell whether the crystal would distort, since for such a vibration a real one under 20 cm⁻¹ can't be told from an imaginary one.", "A separate calculation of its harmonic spectrum, by frozen waves, found no imaginary mode at its own wavevectors."]}, "run_times": {"this_property": ["r²SCAN+rVV10 relaxation in a fixed cell, 5 runs (4 atoms, 256 k-points): from 5 s to 9 s (both of those: 1 step) on 4 vCPUs, summing to 36 s.", "r²SCAN+rVV10 finite-difference Γ-point phonons with their ground state, 4 runs (4 atoms): from 15 s (256 k-points) to 48 s (1,323 k-points) on 16 vCPUs (AMD EPYC), summing to 2.4 min.", "Together these used 40 vCPU-minutes."]}}